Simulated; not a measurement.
{"formula": "Mg2RhPt3Si4", "space_group": "P-4m2", "property": "Bader charges", "method": {"name": "r²SCAN, with Bader's analysis of the density", "program": "our DFT code", "known_error": "In our tests on over 100 crystals, our DFT code's and VASP's mean charges of an element differed by 0.01 e in the median, and by about 0.3 e at most, in perchlorates, where our DFT code's match a calculation with all the electrons."}, "notes": ["Sites are numbered by element in the order of the structure's list, and are given only where an element's atoms differ by 0.05 e or more.", "A Bader charge is not an oxidation state: in a salt it's usually smaller, and in an alloy it also counts how the atoms share the space.", "Our own script averages the atoms' charges, and gives any maximum of the density on a bond between two like atoms of a non-metal or metalloid to those atoms.", "Electrons between the atoms, as in an electride, count as an atom's unless the density has a maximum there.", "The values leave out spin–orbit coupling."], "structure": {"cell": {"a": 3.923, "c": 10.406}, "sites": [["Mg", "2g", 0, 0.5, 0.244], ["Rh", "1a", 0, 0, 0], ["Pt", "1b", 0.5, 0.5, 0], ["Pt", "2g", 0, 0.5, 0.6391], ["Si", "1c", 0.5, 0.5, 0.5], ["Si", "1d", 0, 0, 0.5], ["Si", "2g", 0, 0.5, 0.8656]], "relaxed_in": "r²SCAN", "starting_structure": "a calculated one from the Alexandria database"}, "values": {"mean_charges_e": {"Mg": 1.67, "Rh": -0.88, "Pt": -2.16, "Si": 1.01}, "charges_of_unlike_sites_e": {"Pt1": -1.59, "Pt2": -2.45, "Si1": 1.15, "Si2": 1.15, "Si3": 0.86}, "mean_basin_volumes_Å3": {"Mg": 6.3, "Rh": 19.0, "Pt": 26.8, "Si": 12.0}}, "ground_state": {"method": "r²SCAN", "program": "our DFT code", "energy_above_hull_meV_per_atom": 86, "magnetic_order": "none"}, "run_times": {"this_property": ["Our DFT code, r²SCAN single point with Bader charges (10 atoms, 588 k-points): 47 s on 4 vCPUs (AMD EPYC)."]}}